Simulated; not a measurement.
{"formula": "Cr3Ir2N", "space_group": "P4_132", "property": "relaxed structure and formation energy", "method": {"name": "r²SCAN", "program": "dft", "known_error": "On magnetic metals in our tests, it missed measured formation enthalpies by 0.08 eV per atom and volumes by 2% on average. Its competing phases and elements may have used any of our builds. Put on one zero, their energies agreed within 0.13 meV per atom in nine of ten, but about one magnetic run in fifty ended in another state."}, "notes": ["A learned potential took the relaxation's first steps, and DFT finished it. No distortion of lower symmetry was looked for, except any that an order of spins or orbitals brings, so the crystal may be unstable against one.", "The values with spin–orbit coupling rest on a further run, with no atom moved and the spins started along c. All the others leave it out.", "The hull is built from a list of measured and predicted phases of these elements, in the same method. Most of those were relaxed by a learned potential and then loosely by DFT, which in a few left the potential's cell as it was.", "In our tests the cohesive energies of 22 transition metals missed by 0.4 eV per atom on average, and a compound carries its elements' errors in proportion.", "The states at the Fermi level are averaged over about 0.1 eV.", "Our list of phases has no other structure of this formula, so none was compared.", "r²SCAN can give a metal moments that are too large, or that the real one lacks, and can choose the wrong order."], "caution": "Some of these results are doubtful; see the notes after them.", "structure": {"cell": {"a": 6.684}, "sites": [["Cr", "12d", 0.125, 0.2144, 0.4644], ["Ir", "8c", 0.0711, 0.0711, 0.0711], ["N", "4a", 0.375, 0.375, 0.375]], "relaxed_in": "r²SCAN", "before_relaxation": {"source": "a guess, made by putting other elements into a known structure and scaling its cell", "space_group": "P4_132", "cell": {"a": 6.434}, "sites": [["Cr", "12d", 0.125, 0.2024, 0.4524], ["Ir", "8c", 0.0671, 0.0671, 0.0671], ["N", "4a", 0.375, 0.375, 0.375]]}}, "values": {"formation_energy_eV_per_atom": -0.281, "energy_above_hull_meV_per_atom": 173, "cohesive_energy_eV_per_atom": 5.2, "band_gap_eV": 0.0, "states_at_fermi_level_per_eV_per_atom": 0.6, "unenhanced_sommerfeld_coefficient_mJ_per_K2_per_mol_of_atoms": 1.42, "density_g_per_cm3": 12.33, "volume_Å3_per_atom": 12.44, "magnetic_order": "antiferromagnetic", "kind_of_order_is_decided_in_this_method": true, "net_moment_μB_per_formula_unit": 0.0, "formation_energy_with_spin_orbit_eV_per_atom": -0.287, "band_gap_with_spin_orbit_eV": 0.0, "states_at_fermi_level_with_spin_orbit_per_eV_per_atom": 0.61, "dimensions_of_bonding": 3, "is_polar": false, "nearest_neighbours_Å": {"Cr–N": 2.07, "Ir–Ir": 2.47}, "neighbours": {"Cr": "2 N at 2.07 Å (161° apart), 6 Cr (2 at 2.63 and 4 at 2.88 Å) and 6 Ir (2 at 2.73, 2 at 2.82 and 2 at 2.88 Å)", "Ir": "3 Ir at 2.47 Å and 9 Cr (3 at 2.73, 3 at 2.82 and 3 at 2.88 Å)", "N": "6 Cr at 2.07 Å"}, "lowest_mixture_of_other_formulas": [{"formula": "CrIr", "space_group": "Pmma", "share_of_atoms": 0.667, "formation_energy_eV_per_atom": -0.249, "structure_is_by_analogy": true}, {"formula": "CrN", "space_group": "Fm-3m", "share_of_atoms": 0.333, "formation_energy_eV_per_atom": -0.862, "structure_is_from": "the Materials Project"}], "energy_above_that_mixture_meV_per_atom": 173}, "notes_on_the_results": {"notes": ["The formation energy is relative to antiferromagnetic bcc Cr, fcc Ir and N₂ molecules.", "A non-collinear magnetic order, of which none was calculated, is likely to be lower.", "In its magnetic order, a distortion shifts atoms by up to 0.06 Å, which is averaged out in the structure that is given. Before that averaging, 1/3 of Cr has 2 N at 2.10 Å and 2/3 has 2 N at 2.05 and 2.08 Å."]}, "run_times": {"relaxation_and_ground_state": ["The learned potential PET-OMat, first guess at the structure, which DFT may not use (24 atoms): 7 s on 4 vCPUs (Intel Xeon).", "r²SCAN single point, 4 runs (24 atoms): from 36 s (256 k-points, light settings) to 86 s (32 k-points, spin-polarised) on 4 vCPUs (Intel Xeon), summing to 3.9 min.", "r²SCAN single point, 55 runs (spin-polarised): from 20 s (24 atoms, 500 k-points) to 3.9 min (48 atoms, 128 k-points, light settings) on 16 vCPUs, summing to 74 min.", "r²SCAN relaxation, 11 runs (spin-polarised): from 45 s (24 atoms, 128 k-points, 7 steps) to 8.1 min (48 atoms, 64 k-points, 8 steps) on 16 vCPUs, summing to 31 min.", "r²SCAN single point with band energies (48 atoms, 160 k-points, bands at 102 k-points, spin-polarised): 5.4 min on 16 vCPUs (Intel Xeon).", "r²SCAN single point with density of states (48 atoms, 45 k-points, 360-point k-mesh for the density of states, spin-polarised): 1.7 min on 16 vCPUs (AMD EPYC).", "r²SCAN+SOC single point with density of states (48 atoms, 45 k-points, 360-point k-mesh for the density of states): 15 min on 16 vCPUs (Intel Xeon).", "Together these used 34 vCPU-hours."]}}